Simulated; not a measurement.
{"formula": "Ba2AgTe4", "space_group": "P-4m2", "property": "Bader charges", "method": {"name": "r²SCAN+rVV10, with Bader's analysis of the density", "program": "our DFT code", "known_error": "In our tests on over 100 crystals, our DFT code's and VASP's mean charges of an element differed by 0.01 e in the median, and by about 0.3 e at most, in perchlorates, where our DFT code's match a calculation with all the electrons."}, "notes": ["Sites are numbered by element in the order of the structure's list, and are given only where an element's atoms differ by 0.05 e or more.", "A Bader charge is not an oxidation state: in a salt it's usually smaller, and in an alloy it also counts how the atoms share the space.", "Our own script averages the atoms' charges, and gives any maximum of the density on a bond between two like atoms of a non-metal or metalloid to those atoms.", "Electrons between the atoms, as in an electride, count as an atom's unless the density has a maximum there.", "The values leave out spin–orbit coupling."], "structure": {"cell": {"a": 4.604, "c": 11.229}, "sites": [["Ag", "1a", 0, 0, 0], ["Ba", "2g", 0, 0.5, 0.2443], ["Te", "1c", 0.5, 0.5, 0.5], ["Te", "1d", 0, 0, 0.5], ["Te", "2g", 0, 0.5, 0.8571]], "relaxed_in": "r²SCAN+rVV10", "starting_structure": "a calculated one from the Alexandria database"}, "values": {"mean_charges_e": {"Ag": 0.0, "Ba": 1.37, "Te": -0.68}, "charges_of_unlike_sites_e": {"Te1": -0.42, "Te2": -0.43, "Te3": -0.94}, "mean_basin_volumes_Å3": {"Ag": 22.3, "Ba": 27.3, "Te": 40.3}}, "ground_state": {"method": "r²SCAN+rVV10", "program": "our DFT code", "energy_above_hull_meV_per_atom": 29, "magnetic_order": "none"}, "notes_on_the_results": {"notes": ["The remaining notes are on the crystal's structure and ground state.", "Spin–orbit coupling takes the ground state's density of states at the Fermi level from 0.40 to 0.31 per eV per atom."]}, "run_times": {"this_property": ["Our DFT code, r²SCAN+rVV10 single point with Bader charges (7 atoms, 384 k-points): 30 s on 4 vCPUs (AMD EPYC)."]}}